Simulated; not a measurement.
{"material": "amorphous Si₈₉Ca₁₁ oxynitride with 52% N", "nominal_atomic_percent": {"Ca": 4.4, "N": 31.2, "O": 28.8, "Si": 35.6}, "how_its_cells_were_made": "The learned potential PET-MAD-S 1.6 cooled 6 melts of about 102 atoms (starting temperature 3800 to 4300 K) at 85 to 94 K/ps, with its pressure corrected to DFT's, to 45% of their starting temperature, and then to 300 K in a few ps. VASP, in r²SCAN+rVV10 without spin, then relaxed each glass's atoms and volume at 0 K. Springs kept the hot anions from pairing. So fast a quench leaves more disorder than a real glass has, and the composition may really crystallise or unmix.", "cell": "Number 4 of 6. One cell's values scatter about the glass's.", "atoms_in_the_cell": {"Ca": 4, "N": 32, "O": 30, "Si": 37}, "structure": {"method": "A learned potential's quench, last relaxed in r²SCAN+rVV10 by our DFT code.", "cubic_cell_side_angstrom": 10.695, "positions_angstrom": {"Ca": [[1.16, 0.74, 2.97], [1.96, 5.53, 8.58], [7.19, 7.33, 1.69], [3.96, 7.09, 6.71]], "N": [[1.66, 6.0, 6.15], [9.39, 8.1, 8.89], [7.49, 2.32, 7.56], [6.56, 4.13, 9.45], [0.26, 10.03, 8.77], [4.36, 2.73, 7.09], [9.37, 7.87, 2.32], [0.54, 8.0, 0.22], [6.87, 6.83, 9.44], [2.61, 9.7, 0.16], [2.54, 3.45, 9.53], [8.99, 5.19, 8.33], [4.27, 2.78, 3.8], [3.22, 7.35, 0.71], [1.81, 1.48, 7.65], [2.42, 0.56, 4.95], [6.53, 0.8, 3.08], [5.06, 6.68, 2.76], [0.87, 4.16, 3.61], [5.93, 1.28, 5.44], [7.26, 3.11, 3.66], [3.78, 0.93, 9.34], [9.19, 10.41, 6.8], [8.6, 7.2, 6.2], [4.51, 5.1, 5.22], [2.09, 3.38, 5.78], [5.39, 2.75, 1.25], [3.21, 4.66, 1.91], [0.69, 3.7, 1.14], [4.8, 8.96, 9.26], [2.79, 1.86, 1.27], [9.68, 1.93, 2.58]], "O": [[7.38, 4.72, 6.61], [2.62, 8.41, 5.25], [9.48, 10.05, 0.37], [5.06, 5.38, 0.25], [4.83, 0.1, 1.08], [1.28, 9.06, 2.54], [6.71, 8.67, 7.51], [7.13, 5.78, 3.88], [5.8, 0.42, 7.87], [7.2, 9.37, 4.99], [7.09, 9.12, 10.52], [4.43, 5.78, 8.39], [7.36, 1.0, 0.62], [9.14, 6.3, 0.18], [0.37, 7.38, 4.3], [10.26, 9.93, 4.15], [7.14, 4.77, 1.45], [0.45, 8.53, 6.61], [2.54, 7.67, 8.71], [9.24, 4.68, 2.69], [4.67, 9.79, 4.47], [0.88, 1.43, 10.28], [8.06, 0.15, 9.01], [8.44, 0.98, 4.75], [5.86, 7.28, 5.45], [10.02, 4.71, 5.8], [3.73, 9.87, 6.98], [0.88, 6.23, 1.84], [0.1, 1.5, 5.44], [9.94, 1.85, 8.32]], "Si": [[7.67, 3.98, 8.07], [10.04, 9.11, 7.6], [1.69, 2.75, 0.12], [8.63, 1.05, 7.83], [6.11, 10.5, 4.59], [6.42, 8.45, 9.1], [8.03, 10.46, 10.53], [8.66, 6.57, 9.29], [10.52, 8.52, 3.33], [3.85, 3.03, 2.13], [4.08, 6.13, 1.56], [10.25, 6.99, 1.19], [0.94, 4.65, 5.33], [3.16, 2.31, 8.41], [10.35, 9.08, 10.02], [6.14, 4.03, 0.42], [8.24, 1.73, 3.37], [5.84, 2.25, 4.05], [0.6, 1.0, 8.73], [3.29, 9.94, 5.39], [1.54, 4.79, 2.17], [5.87, 1.82, 7.04], [10.33, 3.46, 2.52], [5.67, 5.62, 9.32], [5.5, 6.1, 4.3], [1.25, 7.54, 5.63], [3.79, 3.63, 5.52], [4.45, 10.39, 8.34], [1.91, 8.48, 1.13], [3.34, 8.33, 9.91], [7.2, 8.06, 6.04], [1.67, 1.68, 5.96], [7.69, 4.58, 3.0], [5.99, 1.12, 1.46], [8.83, 5.6, 6.55], [3.43, 0.49, 0.28], [9.75, 0.26, 5.31]]}}, "density": {"method": "The volume that VASP's r²SCAN+rVV10 gave after the learned potential's quench.", "known_error": "It was 4% from the measured density (root mean square) in 45 oxide glasses and dense films.", "g_per_cm3": 2.89}, "thermal_conductivity": {"method": "Calculated by the harmonic theory of Allen and Feldman, in r²SCAN+rVV10 without spin, by our plane-wave PAW DFT code. That relaxed the cell's atoms again at its volume, to 0.003 eV/Å, and found its force constants by perturbation theory, at 500 eV and Γ. They were interpolated to 4×4×4 wavevectors, with the long-ranged forces of the Born charges. A mode's diffusivity sums its couplings to the others by the heat flux, and we gave that sum's delta function a Gaussian's standard deviation of 1.6 meV, which is four spacings of the lower half of the modes. The modes have Bose–Einstein statistics, and the structure is frozen at every temperature. Anharmonicity, the long free paths of sound waves, any electrons' heat and a film's interfaces are left out.", "known_error": "It usually reads low, and it failed its check on films. For about 55 bulk oxide glasses at room temperature, it gave a median 0.8 of the measured value, and 0.65 to 1.1 for eight in ten. About a quarter of those were measured as diffusivities, which we multiplied by our own heat capacities. For 19 oxide and nitride films the median was 0.8 too, but that range was 0.5 to 1.6, and it predicted the changes between one laboratory's films no better than assuming none. In–Zn and In–Ga–Zn oxides read 0.45 to 0.75, and no oxide of Hf or Zr could be checked. Other temperatures are nearly unchecked, and the cold values can be much lower still, as Si₃N₄'s was at 100 K.", "cautions": ["Some of these results are doubtful; see the notes after them."], "at_300_k_w_per_m_k": 1.14, "along_x_y_and_z_at_300_k_w_per_m_k": [1.2, 1.07, 1.16], "by_temperature_w_per_m_k": {"100 K": 0.464, "150 K": 0.715, "200 K": 0.902, "250 K": 1.04, "300 K": 1.14, "400 K": 1.28, "500 K": 1.37, "600 K": 1.42}, "notes_on_the_results": {"cautions": ["In this cell, halving or doubling the Gaussian changes the value at 100 K by 13%."]}}, "dielectric_response": {"method": "Perturbation theory in r²SCAN+rVV10 by our DFT code, on a shifted 2×2×2 mesh, with the ions' part from the harmonic modes at Γ. One soft mode can dominate that part in a cell.", "known_error": "These weren't themselves checked against measurements. In 356 oxide cells both constants were a median 2% above those of a method in VASP, whose static constant erred by about 25% against measured oxides. That one was 1.6 to 1.8 times too high for five of nine films with much La or Zr, and only 0.4 to 0.6 of the four highest measured constants, those of Nb₂O₅, SrTa₂O₆, LaLuO₃ and a bismuth borate.", "electronic_dielectric_constant": 3.31, "static_dielectric_constant": 7.59, "mean_born_charges_e": {"Ca": 2.46, "N": -2.26, "O": -1.92, "Si": 3.24}}, "run_times": ["r²SCAN+rVV10 relaxation, perturbation theory with a field and Allen–Feldman sums in our DFT code (103 atoms): 375 s on 16 vCPUs (AMD EPYC)."]}